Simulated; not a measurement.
{"formula": "Ti(SeO3)2", "space_group": "P2_1/c", "property": "point defect", "of": {"defect": "F on O's site", "site": ["O", "4e", 0.1003, 0.053, 0.7526]}, "method": {"name": "HSE06 supercell at one k-point, with the atoms held where r²SCAN left them after a search in PBEsol, and corrected for its size", "program": "VASP 6.6.1, with our DFT code for the band gap and the permittivities, and pydefect 0.10.1 for the correction", "known_error": "Twenty donors' levels were 0.13 eV from measured ones on average, but the eight deeper than 0.1 eV were 0.3 off and the worst 1.2."}, "notes": ["Charges from +1 to −1 were calculated, in a supercell of 54 atoms whose images lie 9.6 Å apart. There, at one mean-value k-point, away from Γ, VASP relaxed twelve defect structures with PBEsol, and then, with r²SCAN, the best at each charge that the defect held. A relaxation stops, often at its first step in the second functional, once it is predicted to gain under 4 meV more in the first or 8 meV in the second, and that gain is counted. One that runs out of steps may have up to 50 meV left. The size correction (after Kumagai and Oba) uses a static permittivity of 20 to 33 by axis. Of three sites it is on the one that is lowest at a charge of +1, by 0.17 and 0.18 eV in PBEsol. Its other charges were started only there, and on another site its levels may differ.", "Only the nearest neighbours are listed, so longer bonds may be left out.", "The remaining notes are on the crystal's structure and ground state.", "The gap in r²SCAN is typically 20 to 30% too narrow, by our tests."], "caution": "Some of these results are doubtful; see the notes after them.", "structure": {"cell": {"a": 4.772, "b": 8.333, "c": 6.846, "beta": 110.92}, "sites": [["Ti", "2a", 0, 0, 0], ["Se", "4e", 0.3655, 0.1419, 0.6786], ["O", "4e", 0.1003, 0.053, 0.7526], ["O", "4e", 0.26, 0.1615, 0.1715], ["O", "4e", 0.3342, 0.6538, 0.5931]], "relaxed_in": "r²SCAN", "starting_structure": "a measured one from the Crystallography Open Database"}, "values": {"host_band_gap_eV": 4.03, "stable_charges": [1, 0, -1], "transition_levels": [{"charges": "+1/0", "above_valence_band_eV": 3.02, "below_conduction_band_eV": 1.0}, {"charges": "0/-1", "above_valence_band_eV": 3.13, "below_conduction_band_eV": 0.9}]}, "ground_state": {"method": "r²SCAN", "program": "our DFT code", "energy_above_hull_meV_per_atom": 0, "magnetic_order": "none"}, "notes_on_the_results": {"notes": ["VASP then ran HSE06 on three of the defect's structures and on the perfect cell, with the atoms held. Those are the states that were stable in r²SCAN or might become so, and the hybrid hasn't tested any other charge. The valence-band top is the perfect cell's highest level, moved by r²SCAN's step from its k-point to the true top, and the gap of 4.0 eV is HSE06's by our DFT code.", "As the Fermi level rises through the gap, the defect's charge goes from +1 to 0, then −1. (+1/0) lies 3.02 eV above the valence-band top and 1.00 eV below the conduction-band bottom. (0/−1) lies 3.13 eV above the valence-band top and 0.90 eV below the conduction-band bottom.", "Counting from the valence-band top, the study from r²SCAN's energies, in the same gap, has (+1/0) at 2.83 eV; (0/−1) at 3.01 eV.", "At a charge of +1, it has 1 Se at 1.90 Å and 1 Ti at 2.25 Å, where O had 1 Se at 1.69 Å and 1 Ti at 1.97 Å. At a charge of 0, with one unpaired electron and 60% of the atoms' spin on one Se, it has 1 Ti at 1.84 Å, where O had 1 Se at 1.69 Å and 1 Ti at 1.97 Å, and lies 0.3 Å off the site, and one Se atom has moved 0.7 Å away from the defect's site. At a charge of −1, it has 1 Ti at 1.81 Å, where O had 1 Se at 1.69 Å and 1 Ti at 1.97 Å, and lies 0.3 Å off the site, and one Se atom has moved 1.4 Å away from the defect's site.", "The charge 0 is stable by only 0.05 eV, which is within this method's error, so it may not be stable at all. In such a compound of Ti, HSE06's gap may be too wide as well as too narrow, and the levels' depths err with it."]}, "run_times": {"this_property": ["Our DFT code, r²SCAN single point (18 atoms, 40 k-points): 12 s on 4 vCPUs (AMD EPYC).", "Our DFT code, HSE06 single point with band energies (18 atoms, 40 k-points, bands at 5 k-points): 81 s on 16 vCPUs (AMD EPYC).", "Our DFT code, r²SCAN single point with band energies (18 atoms, 90 k-points, bands at 4 k-points): 23 s on 4 vCPUs (Intel Xeon).", "Our DFT code, r²SCAN DFPT Γ-point phonons, permittivity and Born charges with their ground state (18 atoms, 60 k-points, further k-points of its own for the field's response): 32 s on 16 vCPUs (AMD EPYC).", "pydefect, finite-size charge corrections, 13 runs: 2 to 4 s each on 4 vCPUs, summing to 31 s.", "Its runs, timed or not, include those on the perfect crystal, and the semilocal search for the defect's structures."]}}